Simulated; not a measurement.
{"material": "PtSeS on WTeSe", "family": "stacked monolayers of transition-metal dichalcogenides", "design": {"first": "WTeSe", "second": "PtSeS"}, "what": "The band offsets of one monolayer on another. The barrier for an electron is the second sheet's conduction edge less the first's, and for a hole the first's valence edge less the second's. Where a sheet's two faces are of different elements, the one named last faces the other sheet. A polar sheet's free structure may be given either way up. No sheet's stability was tested. Structures are Cartesian, in Å.", "method": "Each free sheet is relaxed in r²SCAN+rVV10 within its structure type, after a rough relaxation in PBEsol. Its band edges against the vacuum are HSE06's, with r²SCAN's shift by spin–orbit coupling. A slightly strained common cell, relaxed in r²SCAN+rVV10, adds the dipole that joining makes. It stands for a twisted or incommensurate stack, on which the spacing and binding depend. The sheets' mixing of states and screening of each other are left out, as are excitons, and an alloy is one ordered cell. All is in VASP, without spin polarisation.", "check_against_measurements": {"summary": "Five measured barriers for electrons, all between dichalcogenides of Mo, W or Pt, were missed by 0.07 eV on average, and the difference between two that share a sheet by 0.13 eV, against 0.29 for predicting no change. Three are differences of excitons' energies that neglect their binding, so are probably too small (Baranowski 2017, Catanzaro 2023, Zhao 2024), one is converted from a valence offset (Li 2021, with Goryca 2019's gaps), and the only one from tunnelling spectra was missed by 0.26 eV (Zhang 2025). No polar sheet, no sheet of Zr, Hf or Pd, and no gap or binding energy was checked.", "properties": {"barrier for electrons": {"bar": "missed, with only five measured junctions and four independent changes, where it asks for six of each (their error in a change was 0.13 eV, against 0.29 for predicting none)", "least_change_taken_as_resolved": "0.3 eV"}}, "failed": {"barrier for holes": "an error in a change of 1.12 eV, against a bar of 0.35 and 1.07 for predicting no change, mostly through three doubtful measurements among nine"}}, "first": {"name": "WTeSe", "formula": "WTeSe", "structure_type": "trigonal prisms, like MoS₂", "edges_against_the_facing_vacuum_eV": {"r2SCAN": {"valence": -5.487, "conduction": -4.011}, "HSE06": {"valence": -5.675, "conduction": -3.876}, "HSE06_with_spin_orbit_shift": {"valence": -5.42, "conduction": -3.926}}, "edges_in_this_cell's_zone": ["K", "K"], "gap_eV": 1.493, "least_direct_gap_eV": 1.493, "vacuum_rise_from_far_to_facing_side_eV": 0.772, "before_relaxing": {"symbols": ["Se", "W", "Te"], "cell": [[3.3667, 0.0, 0.0], [-1.68335, 2.915648, 0.0], [0.0, 0.0, 17.626594]], "positions": [[-0.0, 1.943765, 7.0], [0.0, 0.0, 8.681272], [-0.0, 1.943765, 10.626594]]}, "relaxed": {"symbols": ["Se", "W", "Te"], "cell": [[3.420132, 0.0, 0.0], [-1.710066, 2.961921, 0.0], [0.0, 0.0, 17.471381]], "positions": [[-0.0, 1.974614, 7.0], [-0.0, 0.0, 8.614194], [-0.0, 1.974614, 10.471381]]}}, "second": {"name": "PtSeS", "formula": "PtSeS", "structure_type": "octahedra, like CdI₂", "edges_against_the_facing_vacuum_eV": {"r2SCAN": {"valence": -6.623, "conduction": -4.838}, "HSE06": {"valence": -6.923, "conduction": -4.655}, "HSE06_with_spin_orbit_shift": {"valence": -6.786, "conduction": -4.675}}, "edges_in_this_cell's_zone": ["Γ", "0.45 Å⁻¹ from Γ"], "gap_eV": 2.111, "least_direct_gap_eV": 2.29, "vacuum_rise_from_far_to_facing_side_eV": 0.744, "before_relaxing": {"symbols": ["S", "Pt", "Se"], "cell": [[3.4463, 0.0, 0.0], [-1.72315, 2.984583, 0.0], [0.0, 0.0, 16.970596]], "positions": [[-0.0, 1.989722, 7.0], [0.0, 0.0, 8.359818], [1.72315, 0.994861, 9.970596]]}, "relaxed": {"symbols": ["S", "Pt", "Se"], "cell": [[3.606292, 0.0, 0.0], [-1.803146, 3.12314, 0.0], [0.0, 0.0, 16.576884]], "positions": [[-0.0, 2.082093, 7.0], [-0.0, 0.0, 8.224162], [1.803146, 1.041047, 9.576884]]}}, "alignment": "type II, with electrons in PtSeS and holes in WTeSe, 0.87 eV apart", "barriers_from_first_into_second_eV": {"electron": -0.62, "hole": 1.238}, "stack": {"principal_strains": [[0.0066, 0.0066], [-0.0064, -0.0064]], "spacing_A": 3.392, "rigid_binding_meV_per_A2": 16.24, "rise_of_second_sheet_by_the_dipole_eV": 0.128, "before_relaxing": {"symbols": ["Se", "W", "Te", "Se", "W", "Te", "Se", "W", "Te", "Se", "W", "Te", "Se", "W", "Te", "Se", "W", "Te", "Se", "W", "Te", "Se", "W", "Te", "Se", "W", "Te", "Se", "W", "Te", "Se", "W", "Te", "Se", "W", "Te", "Se", "W", "Te", "S", "Pt", "Se", "S", "Pt", "Se", "S", "Pt", "Se", "S", "Pt", "Se", "S", "Pt", "Se", "S", "Pt", "Se", "S", "Pt", "Se", "S", "Pt", "Se", "S", "Pt", "Se", "S", "Pt", "Se", "S", "Pt", "Se", "S", "Pt", "Se"], "cell": [[12.412272, 0.0, 0.0], [-6.206137, 10.749343, 0.0], [0.0, 0.0, 23.387265]], "positions": [[-1.909581, 7.717477, 10.471381], [-3.819161, 8.268725, 8.857187], [-1.909581, 7.717477, 7.0], [1.432185, 8.54435, 10.471381], [-0.477396, 9.095598, 8.857187], [1.432185, 8.54435, 7.0], [4.77395, 9.371222, 10.471381], [2.86437, 9.922471, 8.857187], [4.77395, 9.371222, 7.0], [0.477395, 5.236859, 10.471381], [-1.432186, 5.788108, 8.857187], [0.477395, 5.236859, 7.0], [3.81916, 6.063732, 10.471381], [1.90958, 6.61498, 8.857187], [3.81916, 6.063732, 7.0], [7.160926, 6.890605, 10.471381], [5.251346, 7.441853, 8.857187], [7.160926, 6.890605, 7.0], [2.86437, 2.756242, 10.471381], [0.95479, 3.30749, 8.857187], [2.86437, 2.756242, 7.0], [6.206136, 3.583114, 10.471381], [4.296556, 4.134363, 8.857187], [6.206136, 3.583114, 7.0], [9.547902, 4.409987, 10.471381], [7.638321, 4.961235, 8.857187], [9.547902, 4.409987, 7.0], [-4.296556, 10.198095, 10.471381], [0.0, 0.0, 8.857187], [-4.296556, 10.198095, 7.0], [5.251346, 0.275624, 10.471381], [3.341766, 0.826873, 8.857187], [5.251346, 0.275624, 7.0], [8.593112, 1.102497, 10.471381], [6.683531, 1.653745, 8.857187], [8.593112, 1.102497, 7.0], [-0.477395, 1.929369, 10.471381], [10.025297, 2.480618, 8.857187], [-0.477395, 1.929369, 7.0], [8.584848, 0.17, 13.810381], [9.619204, 1.961557, 15.034543], [7.550492, 1.961557, 16.387265], [5.48178, 5.544672, 13.810381], [6.516136, 7.336229, 15.034543], [4.447424, 7.336228, 16.387265], [5.48178, 1.961557, 13.810381], [6.516136, 3.753114, 15.034543], [4.447424, 3.753114, 16.387265], [-0.724356, 9.127786, 13.810381], [6.516136, 0.17, 15.034543], [4.447424, 0.17, 16.387265], [2.378712, 7.336229, 13.810381], [3.413068, 9.127786, 15.034543], [1.344355, 9.127786, 16.387265], [2.378712, 3.753115, 13.810381], [3.413068, 5.544672, 15.034543], [1.344356, 5.544671, 16.387265], [2.378712, 0.17, 13.810381], [3.413068, 1.961557, 15.034543], [1.344356, 1.961557, 16.387265], [-0.724356, 5.544672, 13.810381], [0.31, 7.336229, 15.034543], [-1.758713, 7.336228, 16.387265], [-0.724356, 1.961557, 13.810381], [0.31, 3.753114, 15.034543], [-1.758712, 3.753114, 16.387265], [5.48178, 9.127786, 13.810381], [0.31, 0.17, 15.034543], [10.65356, 0.17, 16.387265], [-3.827424, 7.336229, 13.810381], [-2.793069, 9.127786, 15.034543], [-4.861781, 9.127786, 16.387265], [8.584848, 3.753115, 13.810381], [-2.793068, 5.544672, 15.034543], [7.550492, 5.544671, 16.387265]]}, "relaxed": {"symbols": ["Se", "W", "Te", "Se", "W", "Te", "Se", "W", "Te", "Se", "W", "Te", "Se", "W", "Te", "Se", "W", "Te", "Se", "W", "Te", "Se", "W", "Te", "Se", "W", "Te", "Se", "W", "Te", "Se", "W", "Te", "Se", "W", "Te", "Se", "W", "Te", "S", "Pt", "Se", "S", "Pt", "Se", "S", "Pt", "Se", "S", "Pt", "Se", "S", "Pt", "Se", "S", "Pt", "Se", "S", "Pt", "Se", "S", "Pt", "Se", "S", "Pt", "Se", "S", "Pt", "Se", "S", "Pt", "Se", "S", "Pt", "Se"], "cell": [[12.412272, 0.0, 0.0], [-6.206137, 10.749343, 0.0], [0.0, 0.0, 23.452735]], "positions": [[-1.908479, 7.71591, 10.461909], [-3.818425, 8.265233, 8.850172], [-1.909191, 7.71718, 7.002143], [1.429345, 8.547283, 10.460411], [-0.478125, 9.095, 8.850926], [1.43175, 8.544249, 7.001966], [4.766844, 9.373797, 10.449333], [2.860703, 9.923737, 8.848488], [4.773165, 9.370528, 7.001074], [0.482903, 5.236564, 10.457241], [-1.429294, 5.789296, 8.849901], [0.478038, 5.23737, 7.0015], [3.817474, 6.063329, 10.461081], [1.910239, 6.616448, 8.850851], [3.819102, 6.063427, 7.002959], [7.157945, 6.890113, 10.459446], [5.249844, 7.440256, 8.850813], [7.160996, 6.890203, 7.002856], [2.867356, 2.749913, 10.454961], [0.958099, 3.308704, 8.84763], [2.864975, 2.756227, 7.002069], [6.207597, 3.584188, 10.461909], [4.298198, 4.134146, 8.852068], [6.206146, 3.583295, 7.00277], [9.553585, 4.413947, 10.456066], [7.638083, 4.961041, 8.852026], [9.547969, 4.410713, 7.001981], [-4.299922, 10.191473, 10.45122], [-0.000503, -0.00173, 8.845414], [-4.295835, 10.197186, 7.00127], [5.25092, 0.273743, 10.460818], [3.342873, 0.824336, 8.849587], [5.251642, 0.275357, 7.002635], [8.593018, 1.10935, 10.452236], [6.681682, 1.655431, 8.850842], [8.592666, 1.102666, 7.001517], [-0.473916, 1.929196, 10.442969], [10.025229, 2.483431, 8.847218], [-0.477091, 1.929956, 7.0], [8.583855, 0.162986, 13.850697], [9.61746, 1.960732, 15.083615], [7.548713, 1.962625, 16.451642], [5.482383, 5.543992, 13.844143], [6.517739, 7.335134, 15.082201], [4.449341, 7.336399, 16.451881], [5.480872, 1.961715, 13.844331], [6.515438, 3.753262, 15.081584], [4.448257, 3.753474, 16.452735], [-0.723748, 9.129185, 13.842142], [6.515841, 0.169418, 15.082456], [4.446717, 0.170829, 16.449882], [2.379199, 7.331654, 13.844274], [3.413254, 9.126698, 15.08168], [1.344777, 9.126253, 16.449541], [2.376172, 3.759604, 13.848559], [3.413906, 5.545553, 15.083709], [1.344571, 5.545846, 16.450176], [2.382666, 0.176289, 13.851722], [3.413635, 1.962988, 15.082175], [1.345367, 1.964353, 16.451014], [-0.731291, 5.546514, 13.846413], [0.309694, 7.336574, 15.078674], [-1.758366, 7.337205, 16.449418], [-0.72868, 1.96097, 13.859771], [0.309549, 3.755394, 15.082427], [-1.759478, 3.752057, 16.450726], [5.487858, 9.125835, 13.854125], [0.311793, 0.170069, 15.086573], [10.652889, 0.169082, 16.450376], [-3.826652, 7.335972, 13.844725], [-2.791567, 9.12813, 15.079677], [-4.859914, 9.125535, 16.450726], [8.578312, 3.751721, 13.848116], [-2.793036, 5.544802, 15.083086], [7.549616, 5.543212, 16.452006]]}}, "run_times": ["r²SCAN+rVV10 relaxation of a free sheet in VASP, on 9×9 k-points, 2 runs (3 atoms): 325 to 334 s each on 16 vCPUs (Intel Xeon).", "r²SCAN and HSE06 bands of a free sheet in VASP, on 18×18 k-points, 2 runs (3 atoms): 241 to 274 s each on 16 vCPUs (AMD EPYC, Intel Xeon).", "r²SCAN bands of a free sheet with spin–orbit coupling in VASP, on 36×36 k-points, 2 runs (3 atoms): 333 to 374 s each on 16 vCPUs (AMD EPYC, Intel Xeon).", "r²SCAN+rVV10 search for the stack's spacing in VASP, on 2×2 k-points (75 atoms): 936 s on 60 vCPUs (Intel Xeon).", "r²SCAN+rVV10 relaxation of the stack in VASP, on 2×2 k-points (75 atoms): 1,446 s on 60 vCPUs (AMD EPYC).", "r²SCAN+rVV10 energy and dipole of the stack in VASP, on 2×2 k-points (75 atoms): 841 s on 60 vCPUs (AMD EPYC).", "r²SCAN+rVV10 energy and dipole of the stack's lower sheet in VASP, on 2×2 k-points (39 atoms): 1,429 s on 60 vCPUs (AMD EPYC).", "r²SCAN+rVV10 energy and dipole of the stack's upper sheet in VASP, on 2×2 k-points (36 atoms): 245 s on 60 vCPUs (AMD EPYC)."]}